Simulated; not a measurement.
{"formula": "K3CrF6", "space_group": "Fm-3m", "property": "magnetocrystalline anisotropy and orbital moments", "method": {"name": "r²SCAN with spin–orbit coupling, by second variation with a local stand-in for r²SCAN's exchange–correlation kernel in the spins' response", "program": "dft", "known_error": "We haven't tested its orbital moments against measurements."}, "notes": ["These values belong to the calculated collinear order, which may well not be the real one, and another order would have others.", "The crystal and its order are cubic, so to second order in the coupling no direction is favoured. The fourth-order constant that is left isn't calculated.", "Orbital moments are means over a site's atoms, within atomic spheres, in second variation, and positive where parallel to the atom's spin.", "The finest k-mesh has 64 points, with 99 empty bands and a smearing of 0.05 eV.", "The remaining notes are on the crystal's structure and ground state.", "In our tests on five chlorides and bromides, the gap in r²SCAN with a U was up to 1.5 eV too narrow. We have tested no fluoride, whose gap may be several eV too narrow.", "r²SCAN+U can choose the wrong magnetic order, or give one to a crystal that really has none."], "caution": "The crystal's structure or ground state is in some doubt; see the notes after the results.", "structure": {"cell": {"a": 8.725}, "sites": [["K", "4a", 0, 0, 0], ["K", "8c", 0.25, 0.25, 0.25], ["Cr", "4b", 0.5, 0.5, 0.5], ["F", "24e", 0.2815, 0, 0]], "relaxed_in": "r²SCAN+U (U = 1 eV on Cr)", "starting_structure": "a calculated one from the Materials Cloud three-dimensional crystals database, as copied in the data set Massive Atomic Diversity"}, "values": {"anisotropy_constant_MJ_per_m3": null, "spin_magnetisation_T": 0.21, "orbital_moments_μB": {"spins along a": {"Cr": -0.025}}}, "ground_state": {"method": "r²SCAN+U", "program": "dft", "energy_above_hull_meV_per_atom": 28, "magnetic_order": "ferromagnetic", "kind_of_order_is_decided_in_this_method": false}, "notes_on_the_results": {"notes": ["Spin–orbit coupling is added to the collinear state by second variation. In r²SCAN the spin moments within atomic spheres are Cr 2.39 μB. This calculation leaves out the U, so its moments and gap differ from the ground state's. Without spin–orbit coupling, and on a rough k-mesh, the gap is about 3.8 eV.", "The remaining notes are on the crystal's structure and ground state.", "The crystal lies 28 meV per atom above another structure of this formula, one built by analogy with a form of Na₃CrF₆, in space group P2_1/c.", "The magnetic order is undecided, since the lowest states are too close to rank with confidence."]}, "run_times": {"this_property": ["r²SCAN single point with force-theorem magnetic anisotropy (10 atoms, 4×4×4 k-mesh, spin-polarised): 19 s on 4 vCPUs (AMD EPYC)."]}}